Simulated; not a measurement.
{"formula": "Er3Ni6Si2", "space_group": "Im-3m", "property": "Bader charges", "method": {"name": "r²SCAN, with Bader's analysis of the density", "program": "our DFT code", "known_error": "In our tests on ten compounds of lanthanides with 4f in the core, our DFT code's charge on the lanthanide was 0.03 to 0.08 e higher than VASP's, and no other element's differed by more."}, "notes": ["A Bader charge is not an oxidation state: in a salt it's usually smaller, and in an alloy it also counts how the atoms share the space.", "Our own script averages the atoms' charges, and gives any maximum of the density on a bond between two like atoms of a non-metal or metalloid to those atoms.", "Electrons between the atoms, as in an electride, count as an atom's unless the density has a maximum there.", "The remaining notes are on the crystal's structure and ground state.", "Er is calculated as trivalent, with its 4f electrons held in the core, so their moment and levels are left out. Its PAW file is pslibrary's, regenerated with an added f projector that was set by agreement with VASP."], "structure": {"cell": {"a": 8.65}, "sites": [["Er", "12e", 0.2874, 0, 0], ["Ni", "24h", 0, 0.3304, 0.3304], ["Si", "8c", 0.25, 0.25, 0.25]], "relaxed_in": "r²SCAN", "starting_structure": "a calculated one from the Materials Project"}, "values": {"mean_charges_e": {"Er": 1.41, "Ni": -0.54, "Si": -0.41}, "mean_basin_volumes_Å3": {"Er": 15.9, "Ni": 13.3, "Si": 16.3}, "electrons_outside_the_atoms_per_formula_unit": 0.17}, "ground_state": {"method": "r²SCAN", "program": "our DFT code", "energy_above_hull_meV_per_atom": 0, "magnetic_order_without_4f_moments": "none"}, "notes_on_the_results": {"notes": ["The density has maxima away from the nuclei, whose 0.17 electrons per formula unit belong to no atom."]}, "run_times": {"this_property": ["Our DFT code, r²SCAN single point with Bader charges (22 atoms, 7×7×7 k-mesh): 68 s on 4 vCPUs (AMD EPYC)."]}}